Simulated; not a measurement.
{"formula": "Li5Pd6Sn", "space_group": "Cmmm", "property": "Bader charges", "method": {"name": "r²SCAN, with Bader's analysis of the density", "program": "our DFT code", "known_error": "In our tests on over 100 crystals, our DFT code's and VASP's mean charges of an element differed by 0.01 e in the median, and by about 0.3 e at most, in perchlorates, where our DFT code's match a calculation with all the electrons."}, "notes": ["A Bader charge is not an oxidation state: in a salt it's usually smaller, and in an alloy it also counts how the atoms share the space.", "Our own script averages the atoms' charges, and gives any maximum of the density on a bond between two like atoms of a non-metal or metalloid to those atoms.", "Electrons between the atoms, as in an electride, count as an atom's unless the density has a maximum there.", "The values leave out spin–orbit coupling."], "values": {"mean_charges_e": {"Li": 0.85, "Pd": -0.81, "Sn": 0.63}, "mean_basin_volumes_Å3": {"Li": 3.0, "Pd": 22.4, "Sn": 16.6}}, "structure": {"cell": {"a": 4.304, "b": 12.773, "c": 6.044}, "sites": [["Li", "2a", 0, 0, 0], ["Li", "4i", 0, 0.3359, 0], ["Li", "4j", 0, 0.3301, 0.5], ["Pd", "4l", 0, 0.5, 0.2406], ["Pd", "8n", 0, 0.1696, 0.2405], ["Sn", "2d", 0, 0, 0.5]], "relaxed_in": "r²SCAN", "starting_structure": "a calculated one from the Open Quantum Materials Database"}, "ground_state": {"method": "r²SCAN", "program": "our DFT code", "energy_above_hull_meV_per_atom": 0, "magnetic_order": "none"}, "run_times": {"this_property": ["Our DFT code, r²SCAN single point with Bader charges (12 atoms, 540 k-points): 49 s on 4 vCPUs (Intel Xeon)."]}}